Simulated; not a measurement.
{"formula": "AlTi4N3", "space_group": "P6_3/mmc", "property": "thermal expansion", "method": {"name": "the quasi-harmonic approximation to first order (Grüneisen's relation), by finite displacements in r²SCAN", "program": "The DFT code for the forces and stresses, with our own scripts for the phonons and their sums", "known_error": "In our test of r²SCAN on 24 metals, mostly elements, the mean coefficient near 300 K was typically 10% from the measured one, and nine in ten were within 27%, while along an axis r²SCAN and PBEsol differed by up to 7 × 10⁻⁶/K in seven metals, and by 17 in a layered one."}, "notes": ["The phonons are frozen waves at 2 special wavevectors, in supercells of up to 32 atoms, with the crystal pulled and pushed by up to 0.8%.", "The modes and the stiffness are kept as at 0 K, so above 300 K a real crystal's coefficient usually rises further than these do.", "The full quasi-harmonic approximation, which lets the crystal soften as it swells and here, as a simplification, takes each frequency as a straight line in the strain, is no surer than the first order.", "In our test, a finer set of wavevectors typically moved the Grüneisen parameter of a group of modes by under 0.1, but by up to 0.4, and its mean frequency by up to 6%.", "The listed modes are at the volume of 0 K, and their Grüneisen parameters are for pressure from all sides. A single mode's is less sure than a group's, above all at a low frequency.", "In a metal the axes are much less sure than their mean.", "Left out are defects, melting and other changes of phase, and any anharmonicity beyond the modes' shift with strain.", "A mean coefficient is over the directions, and at one temperature unless a range is named. The bulk moduli are Reuss's bound. Those at 0 and 300 K are the static lattice's at those temperatures' volumes, so they have only the softening that comes from swelling. The modes are grouped by frequency, and their Grüneisen parameters are weighted by heat capacity. Those, the thermal pressures and any compliances are at the volume of 0 K with zero-point motion, and the mean coefficient is the thermal pressure over three times the modulus there."], "caution": "Some of these results are doubtful; see the notes after them.", "values": {"mean_linear_expansion_at_300_K_1e-6_per_K": 7.2, "expansion_by_axis_at_300_K_1e-6_per_K": {"a": 7.3, "b": 7.3, "c": 7.0}, "thermal_pressure_by_axis_at_300_K_MPa_per_K": {"a": 4.5, "b": 4.5, "c": 4.2}, "compliances_at_0_K_per_TPa": {"S11 + S12": 2.15, "S13": -0.6, "S33": 2.96}, "mean_linear_expansion_by_temperature_1e-6_per_K": {"100 K": null, "200 K": 5.5, "300 K": 7.2, "400 K": 8.0, "500 K": 8.5, "700 K": 9.0, "1000 K": 9.3, "1300 K": 9.6}, "mean_linear_expansion_from_300_to_1000_K_1e-6_per_K": 8.7, "fully_quasi_harmonic_expansion_at_300_K_1e-6_per_K": 7.4, "electrons_part_of_expansion_1e-6_per_K": 0.1, "mean_gruneisen_parameter_at_300_K": 1.59, "mean_frequency_by_third_of_the_modes_cm-1": {"lowest": 207, "middle": 349, "highest": 576}, "gruneisen_parameter_by_third_of_the_modes": {"lowest": 1.6, "middle": 1.6, "highest": 1.4}, "part_of_mean_expansion_by_third_of_the_modes_1e-6_per_K": {"lowest": 3.0, "middle": 2.5, "highest": 1.5}, "thermal_pressure_at_300_K_MPa_per_K": 4.4, "zero_point_swelling_percent_of_volume": 0.73, "volume_at_300_K_Å3_per_atom": 11.37, "density_at_300_K_g_per_cm3": 4.76, "static_bulk_modulus_GPa": 211, "bulk_modulus_at_0_K_GPa": 205, "bulk_modulus_at_300_K_GPa": 203, "heat_capacity_at_constant_pressure_at_300_K_J_per_K_mol_atoms": 19.1, "specific_heat_at_300_K_J_per_g_K": 0.587, "electrons_part_of_heat_capacity_J_per_K_mol_atoms": 0.2, "calculated_wavevectors": [{"at": "A", "percent_of_zone": 25.0, "modes_as_cm-1_and_gruneisen_parameter": [[41, 1.7], [41, 1.7], [41, 1.7], [41, 1.7], [62, 1.8], [62, 1.8], [120, 1.6], [120, 1.6], [120, 1.6], [120, 1.6], [175, 1.87], [175, 1.87], [175, 1.87], [175, 1.87], [193, 1.43], [193, 1.43], [213, 1.86], [213, 1.86], [213, 1.86], [213, 1.86], [230, 1.89], [230, 1.89], [230, 1.89], [230, 1.89], [303, 1.67], [303, 1.67], [364, 1.85], [364, 1.85], [402, 1.47], [402, 1.47], [494, 1.64], [494, 1.64], [494, 1.64], [494, 1.64], [550, 1.57], [550, 1.57], [565, 1.45], [565, 1.45], [573, 1.42], [573, 1.42], [573, 1.42], [573, 1.42], [585, 1.4], [585, 1.4], [585, 1.4], [585, 1.4], [600, 1.31], [600, 1.31]]}, {"at": "L", "percent_of_zone": 75.0, "modes_as_cm-1_and_gruneisen_parameter": [[176, 1.68], [176, 1.68], [228, 1.9], [228, 1.9], [241, 1.23], [241, 1.23], [244, 2.01], [244, 2.01], [263, 1.73], [263, 1.73], [273, 1.19], [273, 1.19], [275, 1.18], [275, 1.18], [277, 1.68], [277, 1.68], [278, 1.26], [278, 1.26], [314, 1.74], [314, 1.74], [321, 1.68], [321, 1.68], [335, 1.72], [335, 1.72], [335, 1.61], [335, 1.61], [363, 1.75], [363, 1.75], [382, 1.64], [382, 1.64], [510, 1.53], [510, 1.53], [539, 1.48], [539, 1.48], [539, 1.49], [539, 1.49], [558, 1.4], [558, 1.4], [580, 1.35], [580, 1.35], [591, 1.38], [591, 1.38], [598, 1.37], [598, 1.37], [608, 1.42], [608, 1.42], [621, 1.36], [621, 1.36]]}]}, "measured": ["The measured heat capacity is 18.75 J/(K·mol of atoms), in a slightly nitrogen-deficient crystal, at room temperature (Barsoum et al., Journal of Applied Physics, 2000).", "Measured: bulk modulus 185 GPa (sound velocities).", "Measured: bulk modulus 216 GPa (powder, synchrotron X-ray diffraction in a diamond anvil cell to 55 GPa).", "Measured: density 4.7 g/cm³ (413 MAX phase).", "Measured: density 4.6 g/cm³ (polycrystal, under 1 vol% TiN).", "Measured: density 4.76 g/cm³ (theoretical density from lattice parameters).", "Measured: heat capacity 150 J/(mol K) (ceramic, 298 K).", "Measured: linear thermal expansion coefficient 9.7 10⁻⁶/K (dilatometry).", "Measured: linear thermal expansion coefficient 8.3 10⁻⁶/K (powder, in the basal plane, 298 to 1073 K, high-temperature X-ray diffraction).", "Measured: linear thermal expansion coefficient 8.3 10⁻⁶/K (along c, high-temperature diffraction).", "Measured: linear thermal expansion coefficient 9.7 10⁻⁶/K (polycrystal, 298 to 1370 K, dilatometry).", "Measured: linear thermal expansion coefficient 9.6 10⁻⁶/K (in the basal plane, 298 to 1370 K, high-temperature neutron diffraction).", "Measured: linear thermal expansion coefficient 8.8 10⁻⁶/K (hexagonal, along c).", "Measured: volume 11.33 Å³/atom (diffraction)."], "structure": {"cell": {"a": 2.98, "c": 23.405}, "sites": [["Al", "2c", "1/3", "2/3", 0.25], ["Ti", "4e", 0, 0, 0.1544], ["Ti", "4f", "1/3", "2/3", 0.0539], ["N", "2a", 0, 0, 0], ["N", "4f", "1/3", "2/3", 0.6052]], "relaxed_in": "r²SCAN", "starting_structure": "a measured one from the Crystallography Open Database"}, "ground_state": {"method": "r²SCAN", "program": "dft", "energy_above_hull_meV_per_atom": 0, "magnetic_order": "none"}, "notes_on_the_results": {"notes": ["The wavevectors were chosen by the learned potentials PET-OMAD and PET-MAD, which give 7.6 and 7.6 × 10⁻⁶/K for the mean coefficient, on structures that the potentials relaxed and DFT didn't. To judge by them, this set may miss the mean coefficient by 0.3 × 10⁻⁶/K, and an axis by 1.1.", "At 100 K these wavevectors give a mean coefficient of 2.4 × 10⁻⁶/K, which may be far off and isn't counted as a result, since they stand poorly for the lowest modes.", "No mode at these wavevectors has a negative Grüneisen parameter.", "In DFT the crystal has no imaginary mode at the wavevectors that were calculated for these numbers, near the volume that zero-point motion gives it. The electrons are smeared by 0.25 eV, which can hide an instability that comes from states near the Fermi level. The crystal is stable throughout the zone in the learned potentials PET-OMAD, PET-MAD and PET-OMat, on structures that the potentials relaxed and DFT didn't.", "A separate calculation of its harmonic spectrum, by frozen waves, found no imaginary mode at its own wavevectors.", "The remaining notes are on the crystal's structure and ground state.", "The ground state's bands, in r²SCAN, touch or overlap only slightly, and that functional can close a real gap."]}, "run_times": {"this_property": ["The learned potential PET-OMAD, relaxation, and quasi-harmonic phonons in supercells (16-atom unit cell): 7.5 min on 4 vCPUs (AMD EPYC).", "The learned potential PET-MAD, relaxation, and quasi-harmonic phonons in supercells (16-atom unit cell): 9.7 min on 4 vCPUs (AMD EPYC).", "The learned potential PET-OMat, relaxation, and quasi-harmonic phonons in supercells (16-atom unit cell): 7.5 min on 4 vCPUs (AMD EPYC).", "r²SCAN single point, 16 runs (16 atoms, 294 k-points): 21 to 32 s each on 4 vCPUs (AMD EPYC), summing to 6.6 min.", "r²SCAN single point, 48 runs (32 atoms): from 24 s to 61 s (both of those: 80 k-points) on 16 vCPUs, summing to 30 min.", "Together these used 10 vCPU-hours."]}}